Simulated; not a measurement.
{"material": "amorphous Hf₈₅Si₁₅ oxynitride with 50% N", "nominal_atomic_percent": {"Hf": 32.69, "N": 30.77, "O": 30.77, "Si": 5.77}, "how_its_cells_were_made": "The learned potential PET-MAD-S 1.6 cooled 6 melts of about 104 atoms (starting temperature 4400 to 4500 K) at 97 to 99 K/ps, with its pressure corrected to DFT's, to 45% of their starting temperature, and then to 300 K in a few ps. VASP, in r²SCAN+rVV10 without spin, then relaxed each glass's atoms and volume at 0 K. Springs kept the hot anions from pairing. So fast a quench leaves more disorder than a real glass has, and the composition may really crystallise or unmix.", "cell": "Number 6 of 6. One cell's values scatter about the glass's.", "atoms_in_the_cell": {"Hf": 34, "N": 32, "O": 32, "Si": 6}, "structure": {"method": "A learned potential's quench, last relaxed in r²SCAN+rVV10 by our DFT code.", "cubic_cell_side_angstrom": 10.977, "positions_angstrom": {"Hf": [[6.09, 5.3, 8.0], [4.74, 3.97, 5.09], [2.8, 5.0, 10.32], [8.94, 8.24, 3.61], [7.14, 4.62, 2.74], [0.7, 1.37, 1.03], [3.63, 10.09, 2.48], [7.13, 10.61, 6.06], [7.58, 7.22, 1.08], [6.58, 1.57, 3.27], [0.97, 9.34, 5.23], [3.47, 2.77, 1.79], [6.18, 8.64, 8.23], [0.29, 4.19, 7.32], [6.64, 10.22, 0.22], [0.42, 9.73, 8.67], [10.78, 4.19, 0.42], [0.81, 6.8, 1.97], [3.03, 8.54, 10.45], [9.88, 0.71, 3.73], [5.9, 3.9, 0.03], [4.33, 6.45, 2.26], [1.78, 6.2, 4.82], [0.26, 6.59, 9.2], [6.2, 1.5, 8.82], [9.75, 5.36, 4.13], [3.62, 10.39, 7.67], [3.76, 0.6, 10.56], [7.76, 3.0, 5.92], [6.48, 6.78, 5.15], [9.35, 2.02, 8.85], [3.27, 6.78, 7.61], [1.24, 2.72, 4.57], [9.23, 7.66, 6.98]], "N": [[7.4, 9.11, 1.96], [8.42, 3.72, 4.06], [9.98, 2.2, 0.1], [4.36, 5.7, 9.04], [9.89, 8.18, 9.11], [7.24, 8.52, 10.23], [8.6, 6.8, 5.24], [1.77, 2.52, 6.87], [0.96, 5.9, 0.01], [7.69, 1.06, 10.34], [2.73, 0.84, 1.4], [1.78, 10.55, 6.83], [2.45, 6.12, 2.95], [7.06, 8.88, 4.59], [4.46, 9.84, 0.45], [0.08, 7.24, 4.0], [10.78, 0.82, 8.23], [1.59, 3.28, 0.84], [7.64, 3.48, 1.02], [7.61, 1.38, 7.42], [8.29, 6.35, 2.75], [0.12, 1.12, 5.31], [1.69, 7.96, 8.91], [5.48, 10.9, 3.08], [7.57, 6.81, 8.25], [5.03, 2.09, 0.19], [0.48, 4.51, 5.16], [5.38, 10.08, 6.72], [6.57, 4.69, 6.13], [4.04, 1.25, 8.39], [5.5, 5.56, 3.83], [4.78, 8.31, 2.92]], "O": [[10.56, 4.02, 9.27], [7.91, 9.3, 7.28], [3.53, 6.91, 0.4], [10.58, 5.13, 2.22], [10.97, 10.32, 10.69], [9.99, 9.79, 4.34], [4.06, 4.5, 0.89], [2.18, 7.83, 5.98], [6.59, 3.63, 9.13], [2.2, 9.97, 3.82], [5.95, 2.23, 5.12], [10.46, 6.07, 7.31], [8.28, 1.09, 2.09], [5.36, 7.14, 6.84], [0.19, 2.15, 2.89], [4.14, 8.54, 8.63], [6.15, 5.84, 1.11], [3.11, 2.97, 3.89], [4.4, 3.46, 7.09], [9.45, 3.27, 7.11], [2.78, 3.27, 9.32], [5.45, 3.16, 2.77], [8.06, 0.96, 4.66], [1.77, 5.41, 8.23], [3.38, 5.46, 5.86], [10.65, 9.05, 6.81], [10.08, 8.27, 1.56], [2.36, 10.42, 9.57], [5.73, 10.54, 9.34], [10.89, 10.73, 2.14], [8.82, 6.32, 10.69], [1.57, 8.76, 1.15]], "Si": [[3.23, 2.67, 7.88], [0.83, 1.02, 6.86], [8.38, 1.97, 0.66], [0.06, 9.49, 1.09], [8.43, 7.47, 9.57], [6.18, 9.28, 3.18]]}}, "density": {"method": "The volume that VASP's r²SCAN+rVV10 gave after the learned potential's quench.", "known_error": "It was 4% from the measured density (root mean square) in 45 oxide glasses and dense films.", "g_per_cm3": 9.04}, "thermal_conductivity": {"method": "Calculated by the harmonic theory of Allen and Feldman, in r²SCAN+rVV10 without spin, by our plane-wave PAW DFT code. That relaxed the cell's atoms again at its volume, to 0.003 eV/Å, and found its force constants by perturbation theory, at 500 eV and Γ. They were interpolated to 4×4×4 wavevectors, with the long-ranged forces of the Born charges. A mode's diffusivity sums its couplings to the others by the heat flux, and we gave that sum's delta function a Gaussian's standard deviation of 1.2 meV, which is four spacings of the lower half of the modes. The modes have Bose–Einstein statistics, and the structure is frozen at every temperature. Anharmonicity, the long free paths of sound waves, any electrons' heat and a film's interfaces are left out.", "known_error": "It usually reads low, and it failed its check on films. For about 55 bulk oxide glasses at room temperature, it gave a median 0.8 of the measured value, and 0.65 to 1.1 for eight in ten. About a quarter of those were measured as diffusivities, which we multiplied by our own heat capacities. For 19 oxide and nitride films the median was 0.8 too, but that range was 0.5 to 1.6, and it predicted the changes between one laboratory's films no better than assuming none. In–Zn and In–Ga–Zn oxides read 0.45 to 0.75, and no oxide of Hf or Zr could be checked. Other temperatures are nearly unchecked, and the cold values can be much lower still, as Si₃N₄'s was at 100 K.", "cautions": ["Some of these results are doubtful; see the notes after them."], "at_300_k_w_per_m_k": 0.743, "along_x_y_and_z_at_300_k_w_per_m_k": [0.76, 0.729, 0.74], "by_temperature_w_per_m_k": {"100 K": 0.38, "150 K": 0.509, "200 K": 0.61, "250 K": 0.686, "300 K": 0.743, "400 K": 0.816, "500 K": 0.858, "600 K": 0.883}, "notes_on_the_results": {"cautions": ["In this cell, the Bragg reflections are near or over our limit for a glass, so there may be some crystalline order."]}}, "dielectric_response": {"method": "Perturbation theory in r²SCAN+rVV10 by our DFT code, on a shifted 2×2×2 mesh, with the ions' part from the harmonic modes at Γ. One soft mode can dominate that part in a cell.", "known_error": "These weren't themselves checked against measurements. In 356 oxide cells both constants were a median 2% above those of a method in VASP, whose static constant erred by about 25% against measured oxides. That one was 1.6 to 1.8 times too high for five of nine films with much La or Zr, and only 0.4 to 0.6 of the four highest measured constants, those of Nb₂O₅, SrTa₂O₆, LaLuO₃ and a bismuth borate.", "electronic_dielectric_constant": 5.54, "static_dielectric_constant": 25.8, "mean_born_charges_e": {"Hf": 4.87, "N": -3.18, "O": -2.63, "Si": 3.44}}, "run_times": ["r²SCAN+rVV10 relaxation, perturbation theory with a field and Allen–Feldman sums in our DFT code (104 atoms): 835 s on 16 vCPUs (AMD EPYC)."]}